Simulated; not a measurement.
{"formula": "Ni2Ir", "space_group": "Immm", "property": "magnetic moments under pressure", "method": {"name": "r²SCAN, from cells of slightly less and more volume with the shape and atoms relaxed, at 0 K", "program": "dft", "known_error": "In our tests of r²SCAN on three strongly magnetic metals, the net moment's fall with pressure was within 12% of the measured one in two of them, but three times too small in YFe₂, and in 29 crystals whose d ln m/d ln V was 1 or more, another meta-GGA found no magnetic order in half, and typically differed by a factor of two in the rest."}, "notes": ["The values leave out spin–orbit coupling.", "The remaining notes are on the crystal's structure and ground state.", "The magnetic orders were compared without spin–orbit coupling, which is strong on Ir, and can change which is lowest.", "r²SCAN can give a metal moments that are too large, or that the real one lacks, and can choose the wrong order."], "values": {"log_moment_slope_with_log_volume": 1.63, "hydrostatic_bulk_modulus_GPa": 250}, "structure": {"cell": {"a": 2.605, "b": 3.62, "c": 7.633}, "sites": [["Ni", "4i", 0, 0, 0.3331], ["Ir", "2a", 0, 0, 0]], "relaxed_in": "r²SCAN", "starting_structure": "a calculated one from the Alexandria database"}, "ground_state": {"method": "r²SCAN", "program": "dft", "energy_above_hull_meV_per_atom": 33, "magnetic_order": "ferromagnetic"}, "notes_on_the_results": {"notes": ["With 2% less and more volume (steps of 0.02 in ln V), and the shape and atoms relaxed, in the same magnetic order, the pressure changes by +5.22 and −4.76 GPa, which is a bulk modulus of 250 GPa. Each 1% of volume changes a by 0.28%, b by 0.41% and c by 0.30%.", "The integral of the spin density's size, which is 0.93 μB per atom, changes by −3.49% when squeezed and by +3.05% when stretched, so d ln m/d ln V is 1.63. The net moment changes by −0.077 and +0.066 μB per formula unit."]}, "run_times": {"this_property": ["r²SCAN relaxation in a fixed cell, 8 runs (3 atoms, 6,000 k-points, spin-polarised): from 19 s (1 step) to 28 s (3 steps) on 16 vCPUs (AMD EPYC), summing to 3.0 min."]}}